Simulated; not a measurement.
{"formula": "Y2VO5", "space_group": "C2/c", "property": "infrared spectrum", "method": {"name": "r²SCAN+U (U = 1 eV on V), from the harmonic vibrations at Γ and the Born charges, with those charges from Berry phases, and with the electronic permittivity in HSE06", "program": "dft", "known_error": "In our tests of r²SCAN on 200 measured infrared and Raman lines of 41 crystals, half of the frequencies were within 1.6% and nine in ten within 7%, soft ones worst, but no intensity was compared with a measurement; none of those tests was on a magnet."}, "notes": ["In our tests HSE06's electronic permittivity was 5% below the measured one in MnO, and 7 to 25% below PBEsol+U's in four oxides.", "By symmetry, the optical modes are 24Ag + 24Bg, seen in Raman spectra alone; and 23Au + 22Bu, seen in infrared spectra alone.", "The lines are at their harmonic, transverse frequencies. Stability away from Γ wasn't calculated. Intensities are areas, averaged over directions and for a mole of the formula as it's written. A relative one has the largest as 100, and is null where symmetry forbids the line. Brackets give the direction of the field that is absorbed. Only the main shares of the kinetic energy are given. A line with no motion named may still stretch bonds.", "The remaining notes are on the crystal's structure and ground state.", "r²SCAN+U can choose the wrong magnetic order, or give one to a crystal that really has none.", "A U can give moments to a compound with one d electron that really has none, as it does the metal SrVO₃, and VO₂, whose ions really pair."], "caution": "Some of these results are doubtful; see the notes after them.", "structure": {"cell": {"a": 15.082, "b": 6.828, "c": 10.26, "beta": 121.75}, "sites": [["Y", "8f", 0.0326, 0.2396, 0.4557], ["Y", "8f", 0.1339, 0.1417, 0.8328], ["V", "8f", 0.1856, 0.4038, 0.3102], ["O", "8f", 0.0202, 0.1036, 0.903], ["O", "8f", 0.078, 0.515, 0.1473], ["O", "8f", 0.1115, 0.191, 0.3084], ["O", "8f", 0.194, 0.1596, 0.6674], ["O", "8f", 0.2064, 0.4298, 0.9576]], "relaxed_in": "r²SCAN+U (U = 1 eV on V)", "starting_structure": "a calculated one from the Materials Project"}, "values": {"infrared_active_lines": 45, "strongest_line_cm-1": 509, "its_intensity_km_per_mol": 1132, "total_intensity_km_per_mol": 8066, "highest_polar_longitudinal_frequency_cm-1": 880, "lines": [{"frequency_cm-1": 60, "symmetry": "Bu (⊥ b)", "relative_intensity": 0, "raman_active": false, "kinetic_energy": "Y 62%, O 29%"}, {"frequency_cm-1": 74, "symmetry": "Bg", "relative_intensity": null, "raman_active": true, "kinetic_energy": "Y 65%, O 23%"}, {"frequency_cm-1": 90, "symmetry": "Au (∥ b)", "relative_intensity": 0, "raman_active": false, "kinetic_energy": "Y 69%, V 16%, O 15%"}, {"frequency_cm-1": 98, "symmetry": "Bu (⊥ b)", "relative_intensity": 0, "raman_active": false, "kinetic_energy": "Y 71%, O 25%"}, {"frequency_cm-1": 102, "symmetry": "Ag", "relative_intensity": null, "raman_active": true, "kinetic_energy": "Y 71%, O 18%"}, {"frequency_cm-1": 104, "symmetry": "Bg", "relative_intensity": null, "raman_active": true, "kinetic_energy": "Y 46%, O 36%, V 18%"}, {"frequency_cm-1": 110, "symmetry": "Au (∥ b)", "relative_intensity": 0, "raman_active": false, "kinetic_energy": "Y 62%, O 35%"}, {"frequency_cm-1": 113, "symmetry": "Ag", "relative_intensity": null, "raman_active": true, "kinetic_energy": "O 35%, V 35%, Y 30%", "motion": "shifts VO₄ groups"}, {"frequency_cm-1": 124, "symmetry": "Bg", "relative_intensity": null, "raman_active": true, "kinetic_energy": "Y 45%, O 33%, V 22%"}, {"frequency_cm-1": 135, "symmetry": "Ag", "relative_intensity": null, "raman_active": true, "kinetic_energy": "Y 64%, O 28%"}, {"frequency_cm-1": 136, "symmetry": "Bu (⊥ b)", "relative_intensity": 6, "raman_active": false, "kinetic_energy": "O 53%, Y 40%"}, {"frequency_cm-1": 139, "symmetry": "Au (∥ b)", "relative_intensity": 2, "raman_active": false, "kinetic_energy": "Y 43%, V 29%, O 28%"}, {"frequency_cm-1": 146, "symmetry": "Bg", "relative_intensity": null, "raman_active": true, "kinetic_energy": "Y 58%, O 36%"}, {"frequency_cm-1": 146, "symmetry": "Bu (⊥ b)", "relative_intensity": 2, "raman_active": false, "kinetic_energy": "O 47%, Y 30%, V 23%"}, {"frequency_cm-1": 148, "symmetry": "Ag", "relative_intensity": null, "raman_active": true, "kinetic_energy": "Y 55%, O 25%, V 20%"}, {"frequency_cm-1": 151, "symmetry": "Au (∥ b)", "relative_intensity": 2, "raman_active": false, "kinetic_energy": "Y 69%, O 21%"}, {"frequency_cm-1": 153, "symmetry": "Bg", "relative_intensity": null, "raman_active": true, "kinetic_energy": "Y 87%"}, {"frequency_cm-1": 168, "symmetry": "Bu (⊥ b)", "relative_intensity": 8, "raman_active": false, "kinetic_energy": "O 40%, Y 38%, V 22%"}, {"frequency_cm-1": 173, "symmetry": "Bg", "relative_intensity": null, "raman_active": true, "kinetic_energy": "Y 51%, O 25%, V 24%"}, {"frequency_cm-1": 174, "symmetry": "Ag", "relative_intensity": null, "raman_active": true, "kinetic_energy": "Y 63%, O 25%"}, {"frequency_cm-1": 176, "symmetry": "Ag", "relative_intensity": null, "raman_active": true, "kinetic_energy": "Y 63%, V 19%, O 18%"}, {"frequency_cm-1": 177, "symmetry": "Bg", "relative_intensity": null, "raman_active": true, "kinetic_energy": "O 46%, Y 36%, V 18%"}, {"frequency_cm-1": 189, "symmetry": "Au (∥ b)", "relative_intensity": 23, "raman_active": false, "kinetic_energy": "O 46%, Y 32%, V 23%"}, {"frequency_cm-1": 192, "symmetry": "Au (∥ b)", "relative_intensity": 13, "raman_active": false, "kinetic_energy": "O 74%, Y 20%"}, {"frequency_cm-1": 197, "symmetry": "Bg", "relative_intensity": null, "raman_active": true, "kinetic_energy": "O 51%, Y 43%"}, {"frequency_cm-1": 200, "symmetry": "Ag", "relative_intensity": null, "raman_active": true, "kinetic_energy": "O 57%, Y 34%"}, {"frequency_cm-1": 202, "symmetry": "Au (∥ b)", "relative_intensity": 0, "raman_active": false, "kinetic_energy": "O 62%, Y 33%"}, {"frequency_cm-1": 206, "symmetry": "Bu (⊥ b)", "relative_intensity": 5, "raman_active": false, "kinetic_energy": "Y 63%, O 27%"}, {"frequency_cm-1": 209, "symmetry": "Ag", "relative_intensity": null, "raman_active": true, "kinetic_energy": "Y 50%, O 46%"}, {"frequency_cm-1": 224, "symmetry": "Bu (⊥ b)", "relative_intensity": 46, "raman_active": false, "kinetic_energy": "O 52%, Y 27%, V 21%"}, {"frequency_cm-1": 227, "symmetry": "Au (∥ b)", "relative_intensity": 0, "raman_active": false, "kinetic_energy": "Y 58%, O 34%"}, {"frequency_cm-1": 233, "symmetry": "Ag", "relative_intensity": null, "raman_active": true, "kinetic_energy": "O 52%, Y 39%"}, {"frequency_cm-1": 235, "symmetry": "Bg", "relative_intensity": null, "raman_active": true, "kinetic_energy": "O 57%, V 25%, Y 19%"}, {"frequency_cm-1": 242, "symmetry": "Bg", "relative_intensity": null, "raman_active": true, "kinetic_energy": "Y 53%, O 38%"}, {"frequency_cm-1": 243, "symmetry": "Au (∥ b)", "relative_intensity": 2, "raman_active": false, "kinetic_energy": "Y 51%, V 27%, O 21%"}, {"frequency_cm-1": 249, "symmetry": "Bu (⊥ b)", "relative_intensity": 26, "raman_active": false, "kinetic_energy": "Y 48%, O 45%", "motion": "stretches Y–O"}, {"frequency_cm-1": 262, "symmetry": "Bu (⊥ b)", "relative_intensity": 22, "raman_active": false, "kinetic_energy": "O 74%, Y 20%", "motion": "stretches Y–O"}, {"frequency_cm-1": 265, "symmetry": "Bg", "relative_intensity": null, "raman_active": true, "kinetic_energy": "O 44%, Y 35%, V 21%"}, {"frequency_cm-1": 270, "symmetry": "Ag", "relative_intensity": null, "raman_active": true, "kinetic_energy": "Y 46%, O 35%, V 18%"}, {"frequency_cm-1": 272, "symmetry": "Bu (⊥ b)", "relative_intensity": 3, "raman_active": false, "kinetic_energy": "O 63%, Y 27%", "motion": "stretches Y–O"}, {"frequency_cm-1": 277, "symmetry": "Au (∥ b)", "relative_intensity": 2, "raman_active": false, "kinetic_energy": "O 63%, Y 32%", "motion": "stretches Y–O"}, {"frequency_cm-1": 278, "symmetry": "Bu (⊥ b)", "relative_intensity": 3, "raman_active": false, "kinetic_energy": "O 70%, Y 19%", "motion": "stretches Y–O"}, {"frequency_cm-1": 279, "symmetry": "Ag", "relative_intensity": null, "raman_active": true, "kinetic_energy": "O 53%, Y 32%, V 15%"}, {"frequency_cm-1": 283, "symmetry": "Bg", "relative_intensity": null, "raman_active": true, "kinetic_energy": "O 67%, Y 22%", "motion": "stretches Y–O"}, {"frequency_cm-1": 284, "symmetry": "Au (∥ b)", "relative_intensity": 5, "raman_active": false, "kinetic_energy": "O 49%, V 32%, Y 19%"}, {"frequency_cm-1": 287, "symmetry": "Ag", "relative_intensity": null, "raman_active": true, "kinetic_energy": "O 59%, V 21%, Y 20%"}, {"frequency_cm-1": 305, "symmetry": "Bg", "relative_intensity": null, "raman_active": true, "kinetic_energy": "O 83%", "motion": "stretches Y–O"}, {"frequency_cm-1": 305, "symmetry": "Au (∥ b)", "relative_intensity": 2, "raman_active": false, "kinetic_energy": "O 82%", "motion": "stretches Y–O"}, {"frequency_cm-1": 307, "symmetry": "Ag", "relative_intensity": null, "raman_active": true, "kinetic_energy": "O 81%", "motion": "turns VO₄ groups"}, {"frequency_cm-1": 308, "symmetry": "Bu (⊥ b)", "relative_intensity": 68, "raman_active": false, "kinetic_energy": "O 86%", "motion": "stretches Y–O"}, {"frequency_cm-1": 327, "symmetry": "Bu (⊥ b)", "relative_intensity": 9, "raman_active": false, "kinetic_energy": "O 74%"}, {"frequency_cm-1": 329, "symmetry": "Bg", "relative_intensity": null, "raman_active": true, "kinetic_energy": "O 93%", "motion": "stretches Y–O"}, {"frequency_cm-1": 331, "symmetry": "Au (∥ b)", "relative_intensity": 26, "raman_active": false, "kinetic_energy": "O 90%", "motion": "stretches Y–O"}, {"frequency_cm-1": 334, "symmetry": "Ag", "relative_intensity": null, "raman_active": true, "kinetic_energy": "O 90%", "motion": "bends VO₄ groups"}, {"frequency_cm-1": 341, "symmetry": "Au (∥ b)", "relative_intensity": 15, "raman_active": false, "kinetic_energy": "O 84%", "motion": "stretches Y–O"}, {"frequency_cm-1": 348, "symmetry": "Bg", "relative_intensity": null, "raman_active": true, "kinetic_energy": "O 86%", "motion": "stretches Y–O"}, {"frequency_cm-1": 349, "symmetry": "Ag", "relative_intensity": null, "raman_active": true, "kinetic_energy": "O 90%", "motion": "stretches Y–O"}, {"frequency_cm-1": 353, "symmetry": "Bu (⊥ b)", "relative_intensity": 5, "raman_active": false, "kinetic_energy": "O 87%", "motion": "bends VO₄ groups"}, {"frequency_cm-1": 361, "symmetry": "Bg", "relative_intensity": null, "raman_active": true, "kinetic_energy": "O 90%", "motion": "stretches Y–O"}, {"frequency_cm-1": 367, "symmetry": "Au (∥ b)", "relative_intensity": 9, "raman_active": false, "kinetic_energy": "O 85%", "motion": "stretches Y–O"}, {"frequency_cm-1": 372, "symmetry": "Ag", "relative_intensity": null, "raman_active": true, "kinetic_energy": "O 89%", "motion": "stretches Y–O"}, {"frequency_cm-1": 380, "symmetry": "Bg", "relative_intensity": null, "raman_active": true, "kinetic_energy": "O 83%", "motion": "bends VO₄ groups"}, {"frequency_cm-1": 382, "symmetry": "Bu (⊥ b)", "relative_intensity": 29, "raman_active": false, "kinetic_energy": "O 75%, V 22%", "motion": "bends VO₄ groups"}, {"frequency_cm-1": 388, "symmetry": "Au (∥ b)", "relative_intensity": 0, "raman_active": false, "kinetic_energy": "O 96%", "motion": "stretches Y–O"}, {"frequency_cm-1": 389, "symmetry": "Ag", "relative_intensity": null, "raman_active": true, "kinetic_energy": "O 89%", "motion": "stretches Y–O"}, {"frequency_cm-1": 421, "symmetry": "Au (∥ b)", "relative_intensity": 0, "raman_active": false, "kinetic_energy": "O 85%", "motion": "bends VO₄ groups"}, {"frequency_cm-1": 424, "symmetry": "Bu (⊥ b)", "relative_intensity": 5, "raman_active": false, "kinetic_energy": "O 88%", "motion": "bends VO₄ groups"}, {"frequency_cm-1": 425, "symmetry": "Ag", "relative_intensity": null, "raman_active": true, "kinetic_energy": "O 92%", "motion": "bends VO₄ groups"}, {"frequency_cm-1": 426, "symmetry": "Bg", "relative_intensity": null, "raman_active": true, "kinetic_energy": "O 90%", "motion": "bends VO₄ groups"}, {"frequency_cm-1": 437, "symmetry": "Ag", "relative_intensity": null, "raman_active": true, "kinetic_energy": "O 89%", "motion": "bends VO₄ groups"}, {"frequency_cm-1": 444, "symmetry": "Bu (⊥ b)", "relative_intensity": 4, "raman_active": false, "kinetic_energy": "O 95%", "motion": "stretches Y–O"}, {"frequency_cm-1": 452, "symmetry": "Bg", "relative_intensity": null, "raman_active": true, "kinetic_energy": "O 85%", "motion": "bends VO₄ groups"}, {"frequency_cm-1": 478, "symmetry": "Au (∥ b)", "relative_intensity": 0, "raman_active": false, "kinetic_energy": "O 90%", "motion": "bends VO₄ groups"}, {"frequency_cm-1": 509, "symmetry": "Bu (⊥ b)", "relative_intensity": 100, "raman_active": false, "kinetic_energy": "O 89%", "motion": "stretches Y–O"}, {"frequency_cm-1": 536, "symmetry": "Bg", "relative_intensity": null, "raman_active": true, "kinetic_energy": "O 93%", "motion": "stretches Y–O"}, {"frequency_cm-1": 550, "symmetry": "Au (∥ b)", "relative_intensity": 32, "raman_active": false, "kinetic_energy": "O 89%", "motion": "stretches Y–O"}, {"frequency_cm-1": 571, "symmetry": "Ag", "relative_intensity": null, "raman_active": true, "kinetic_energy": "O 96%", "motion": "stretches Y–O"}, {"frequency_cm-1": 596, "symmetry": "Bu (⊥ b)", "relative_intensity": 91, "raman_active": false, "kinetic_energy": "O 80%, V 20%", "motion": "stretches V–O antisymmetrically"}, {"frequency_cm-1": 618, "symmetry": "Au (∥ b)", "relative_intensity": 0, "raman_active": false, "kinetic_energy": "O 77%, V 22%", "motion": "stretches V–O antisymmetrically"}, {"frequency_cm-1": 667, "symmetry": "Bg", "relative_intensity": null, "raman_active": true, "kinetic_energy": "O 80%, V 20%", "motion": "stretches V–O antisymmetrically"}, {"frequency_cm-1": 679, "symmetry": "Bu (⊥ b)", "relative_intensity": 2, "raman_active": false, "kinetic_energy": "O 77%, V 22%", "motion": "stretches V–O antisymmetrically"}, {"frequency_cm-1": 685, "symmetry": "Ag", "relative_intensity": null, "raman_active": true, "kinetic_energy": "O 79%, V 20%", "motion": "stretches V–O antisymmetrically"}, {"frequency_cm-1": 701, "symmetry": "Ag", "relative_intensity": null, "raman_active": true, "kinetic_energy": "O 83%, V 16%", "motion": "stretches V–O antisymmetrically"}, {"frequency_cm-1": 714, "symmetry": "Au (∥ b)", "relative_intensity": 36, "raman_active": false, "kinetic_energy": "O 82%, V 17%", "motion": "stretches V–O antisymmetrically"}, {"frequency_cm-1": 730, "symmetry": "Bg", "relative_intensity": null, "raman_active": true, "kinetic_energy": "O 80%, V 19%", "motion": "stretches V–O antisymmetrically"}, {"frequency_cm-1": 737, "symmetry": "Au (∥ b)", "relative_intensity": 28, "raman_active": false, "kinetic_energy": "O 68%, V 31%", "motion": "stretches V–O antisymmetrically"}, {"frequency_cm-1": 740, "symmetry": "Ag", "relative_intensity": null, "raman_active": true, "kinetic_energy": "O 71%, V 29%", "motion": "stretches V–O antisymmetrically"}, {"frequency_cm-1": 758, "symmetry": "Bu (⊥ b)", "relative_intensity": 58, "raman_active": false, "kinetic_energy": "O 76%, V 23%", "motion": "stretches V–O antisymmetrically"}, {"frequency_cm-1": 793, "symmetry": "Bu (⊥ b)", "relative_intensity": 22, "raman_active": false, "kinetic_energy": "O 96%", "motion": "stretches V–O"}, {"frequency_cm-1": 798, "symmetry": "Au (∥ b)", "relative_intensity": 0, "raman_active": false, "kinetic_energy": "O 99%", "motion": "stretches V–O symmetrically"}, {"frequency_cm-1": 806, "symmetry": "Bg", "relative_intensity": null, "raman_active": true, "kinetic_energy": "O 99%", "motion": "stretches V–O symmetrically"}, {"frequency_cm-1": 811, "symmetry": "Ag", "relative_intensity": null, "raman_active": true, "kinetic_energy": "O 98%", "motion": "stretches V–O symmetrically"}, {"frequency_cm-1": 813, "symmetry": "Bg", "relative_intensity": null, "raman_active": true, "kinetic_energy": "O 73%, V 26%", "motion": "stretches V–O antisymmetrically"}]}, "ground_state": {"method": "r²SCAN+U", "program": "dft", "energy_above_hull_meV_per_atom": 68, "magnetic_order": "ferromagnetic", "kind_of_order_is_decided_in_this_method": false}, "notes_on_the_results": {"notes": ["The second strongest line, at 596 cm⁻¹, is 91% as strong as the strongest, so a small error could make them change places.", "The Born charges, as means over directions and each element's atoms, are 3.96 for Y, 3.98 for V and −2.38 for O.", "The remaining notes are on the crystal's structure and ground state.", "The magnetic order is undecided, since the lowest states are too close to rank with confidence.", "The gap depends on the order: in r²SCAN+U and on the same k-points, another state, with opposed spins and no net moment, has a gap that is 0.10 eV wider."]}, "run_times": {"this_property": ["r²SCAN+U finite-difference Γ-point phonons with their ground state (32 atoms, 60 k-points, spin-polarised): 62 min on 16 vCPUs (Intel Xeon).", "r²SCAN+U single point with Berry-phase polarisation, 49 runs (32 atoms, 6×6×6 k-mesh, spin-polarised): 5.5 to 17 min each on 32 vCPUs, summing to 7.4 h.", "HSE06 single point (32 atoms, 24 k-points, spin-polarised): 11 min on 16 vCPUs (AMD EPYC).", "HSE06 DFPT permittivity and Born charges with their ground state (32 atoms, 24 k-points, spin-polarised): 2.2 h on 32 vCPUs (AMD EPYC).", "Together these used 325 vCPU-hours."]}}